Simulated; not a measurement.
{"formula": "Co4Ga3Al", "space_group": "P4/mmm", "property": "surface energy and work function", "of": {"face": "(1 0 0)", "terminations": ["half a plane of Co, with Ga3Al at 1.44 Å beneath it as cut", "half a plane of Co, with Ga3Al at 1.44 Å beneath it as cut"]}, "method": {"name": "r²SCAN on a slab", "program": "dft", "known_error": "In our r²SCAN tests on four faces of Fe and Ni, work functions were 0.25 to 1.0 eV too low, and Fe's mean surface energy matched measurement; other magnets' are untested."}, "notes": ["The slab was started in the crystal's magnetic order, and no other was tried at the face.", "The surface stress is rough: in our test on one face of a metal, it went from 0.8 to 1.9 N/m with the mesh and the thickness.", "The moments are sizes, for each element's outermost atoms, however deep those lie. Each is within a sphere whose radius is about 0.4 of its atom's shortest bond, so a change in that bond at the face changes the value by that alone.", "The cut leaves half of one plane on each side, and a face that ends in a whole plane can have very different values.", "The cut breaks 37.3 Co–Ga (2.46 to 2.47 Å), 18.7 Co–Co (2.79 to 2.87 Å), 12.4 Co–Al (2.47 Å), 9.3 Ga–Ga (2.87 Å) and 3.1 Al–Al (2.87 Å) bonds per nm², for the two new faces together.", "The slab's two sides end in the same planes, but their atoms may lie differently, so its energy and stress are their means, and any pair of numbers has one for each.", "The slab is bare and stoichiometric. A learned potential (PET-OMat) chose its cut and starting positions, from which r²SCAN relaxed it, with its middle held. A reconstruction may have been missed, and no other thickness was tried.", "The remaining notes are on the crystal's structure and ground state.", "r²SCAN can give a metal moments that are too large, or that the real one lacks, and can choose the wrong order."], "structure": {"cell": {"a": 2.872, "c": 11.195}, "sites": [["Co", "2g", 0, 0, 0.1257], ["Co", "2g", 0, 0, 0.3747], ["Ga", "1c", 0.5, 0.5, 0], ["Ga", "2h", 0.5, 0.5, 0.2513], ["Al", "1d", 0.5, 0.5, 0.5]], "relaxed_in": "r²SCAN", "starting_structure": "a calculated one from the Alexandria database", "slab": {"atoms": 32, "thickness_A": 11.5, "surface_cell": {"a": 2.87, "b": 11.19, "gamma": 90.0}}}, "values": {"mean_surface_energy_J_per_m2": 2.33, "work_function_eV": [4.36, 4.31], "mean_tensile_surface_stress_averaged_over_directions_N_per_m": 2.1, "outer_atoms_move_out_from_slab_middle_A": [{"Co": 0.03}, {"Co": 0.02}], "moment_within_spheres_of_topmost_atoms_μB": [{"Co": 1.65}, {"Co": 1.65}], "their_moment_within_spheres_in_the_crystal_μB": [{"Co": 0.65}, {"Co": 0.71}]}, "ground_state": {"method": "r²SCAN", "program": "dft", "energy_above_hull_meV_per_atom": 0, "magnetic_order": "antiferromagnetic"}, "notes_on_the_results": {"notes": ["Another cut of this face gives 2.36 J/m², as the mean of its two sides.", "Another cut of this face gives 2.45 J/m²."]}, "run_times": {"this_property": ["The learned potential PET-OMat, first guess at the structure, which DFT may not use (8 atoms): 8 s on 4 vCPUs (AMD EPYC).", "The learned potential PET-OMat, screening and relaxations of candidate slabs, 3 runs (at most 96 atoms): from 22 s (1 face) to 3.0 min (15 faces) on 16 vCPUs (AMD EPYC), summing to 3.9 min.", "r²SCAN relaxation in a fixed cell, 5 runs (spin-polarised, cell with vacuum): from 25 s (16 atoms, 81 k-points, 4 steps) to 3.3 min (48 atoms, 36 k-points, 5 steps) on 16 vCPUs (AMD EPYC), summing to 12 min.", "r²SCAN single point, 8 runs (spin-polarised): from 31 s (8 atoms, 2,185 k-points) to 3.6 min (48 atoms, 70 k-points, cell with vacuum) on 16 vCPUs (AMD EPYC), summing to 13 min.", "Together these used 7.8 vCPU-hours.", "These runs were for 5 cuts of its faces together."]}}